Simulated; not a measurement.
{"formula": "Fe3IrPt6", "space_group": "P2_1/m", "property": "Mössbauer parameters", "of": {"nucleus": "193Ir"}, "method": {"name": "r²SCAN", "program": "dft", "known_error": "These runs use the DFT code's usual PAW data, as the ground state did."}, "notes": ["The hyperfine field rests on the calculated magnetic order, leaves out its orbital and dipolar parts, which can be as large, and isn't given as a value. It has hardly been tested at this nucleus, and may be several times off.", "Spin–orbit coupling is left out, which can move the gradients at and beside Ir and Pt. In our tests it moved some heavy elements' by next to nothing, and Bi's in Bi₂Se₃ by over half.", "The gradients are those of the magnetic state, whose order, uneven filling of the orbitals or slight distortion can give a site a gradient or an asymmetry that the structure's symmetry forbids.", "The remaining notes are on the crystal's structure and ground state.", "r²SCAN puts the magnetic metals Cr, Fe and Co too low in energy beside many of their compounds, so one that has been made can seem unstable, most of all where that element is among its competing phases.", "The magnetic orders were compared without spin–orbit coupling, which is strong on Ir, and can change which is lowest.", "r²SCAN can give a metal moments that are too large, or that the real one lacks, and can choose the wrong order."], "values": {"sites": {"Ir": {"isomer_shift_mm_per_s": -0.29, "quadrupole_splitting_mm_per_s": 0.43, "Vzz_1e21_V_per_m2": 2.59, "asymmetry": 0.73, "Vzz_axis": "at 55° to its shortest bond (to Ir)", "contact_hyperfine_field_T": null}}}, "structure": {"cell": {"a": 7.266, "b": 4.431, "c": 9.498, "beta": 108.97}, "sites": [["Fe", "2e", 0.0994, 0.25, 0.236], ["Fe", "2e", 0.2943, 0.25, 0.0315], ["Fe", "2e", 0.6984, 0.25, 0.6312], ["Ir", "2e", 0.904, 0.25, 0.4343], ["Pt", "2e", 0.0945, 0.25, 0.7314], ["Pt", "2e", 0.2999, 0.25, 0.5333], ["Pt", "2e", 0.4886, 0.25, 0.3278], ["Pt", "2e", 0.5036, 0.25, 0.8384], ["Pt", "2e", 0.7052, 0.25, 0.1353], ["Pt", "2e", 0.898, 0.25, 0.9294]], "relaxed_in": "r²SCAN", "starting_structure": "a guess, made by putting other elements into a known structure and scaling its cell"}, "ground_state": {"method": "r²SCAN", "program": "dft", "energy_above_hull_meV_per_atom": 85, "magnetic_order": "ferromagnetic"}, "notes_on_the_results": {"notes": ["The parameters are for atoms at rest. Velocities are for the γ ray of 73 keV. The splitting has the sign of eQVzz, for the ground level's tabulated quadrupole moment Q of +751 mb (Stone, IAEA, INDC(NDS)-0833, 2021).", "At Ir the calculation gives a contact hyperfine field of −70.0 T, counted as positive along the crystal's net spin moment.", "By Löwdin's projections in the DFT code, Ir's d orbitals hold 7.98 electrons, and dxy + dx²−y² − (dxz + dyz)/2 − dz² is +0.04, with z along the axis of Vzz. These counts move charge from anions to cations, so they compare only between sites with like neighbours, and to about 0.03 electron. A positive imbalance makes Vzz more positive, but uneven p orbitals, which aren't counted, often outweigh it.", "The isomer shift is against Ir metal, from the density at the nucleus by a straight line that is fitted to the measured shifts of 7 sites. So few sites make the known error itself unsure, and five of them are complex ions, which we calculated in salts of our own choice."]}, "run_times": {"this_property": ["r²SCAN single point with electric field gradients (20 atoms, 630 k-points, spin-polarised): 6.0 min on 16 vCPUs (Intel Xeon).", "r²SCAN single point with electric field gradients on a coarser k-mesh as a check (20 atoms, 320 k-points, spin-polarised): 2.0 min on 16 vCPUs (Intel Xeon).", "r²SCAN single point (20 atoms, 336 k-points, spin-polarised): 3.5 min on 16 vCPUs (Intel Xeon).", "Together these used 3.1 vCPU-hours."]}}